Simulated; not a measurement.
{"formula": "YMgAu4Al2", "space_group": "R-3m", "property": "relaxed structure and formation energy", "method": {"name": "r²SCAN", "program": "our DFT code", "known_error": "On alloys and other crystals with few anions or none in our tests, it missed measured formation enthalpies by 0.05 eV per atom and volumes by 1.5% on average. Its competing phases and elements may have used any of our builds. Put on one zero, their energies agreed within 0.13 meV per atom in nine of ten, but about one magnetic run in fifty ended in another state."}, "notes": ["A learned potential took the relaxation's first steps, and DFT finished it. No distortion of lower symmetry was looked for, except any that an order of spins or orbitals brings, so the crystal may be unstable against one.", "The values with spin–orbit coupling rest on a further run, with no atom moved. All the others leave it out. In our tests on six compounds, our DFT code and VASP differed by 0.01 eV per atom on average in the coupling's effect on the formation energy.", "The hull is built from a list of measured and predicted phases of these elements, in the same method. Most of those were relaxed by a learned potential and then loosely by DFT, which in a few left the potential's cell as it was.", "In our tests the cohesive energies of 22 transition metals missed by 0.4 eV per atom on average, and a compound carries its elements' errors in proportion.", "The states at the Fermi level are averaged over about 0.1 eV.", "A label such as Au1 counts that element's sites, in the structure's order.", "The formation energy is relative to hcp Y (ferromagnetic in r²SCAN, unlike the real metal; the moments lower that metal by about 40 meV per Y atom), hcp Mg, fcc Au and fcc Al.", "Our list of phases has no other structure of this formula, so none was compared."], "values": {"formation_energy_eV_per_atom": -0.636, "energy_above_hull_meV_per_atom": 52, "cohesive_energy_eV_per_atom": 3.97, "band_gap_eV": 0.0, "states_at_fermi_level_per_eV_per_atom": 0.36, "unenhanced_sommerfeld_coefficient_mJ_per_K2_per_mol_of_atoms": 0.85, "density_g_per_cm3": 10.73, "volume_Å3_per_atom": 18.47, "magnetic_order": "none", "formation_energy_with_spin_orbit_eV_per_atom": -0.656, "band_gap_with_spin_orbit_eV": 0.0, "states_at_fermi_level_with_spin_orbit_per_eV_per_atom": 0.35, "dimensions_of_bonding": 3, "is_polar": false, "nearest_neighbours_Å": {"Au–Al": 2.68, "Mg–Au": 2.71, "Y–Au": 3.02}, "neighbours": {"Y": "8 Au (6 at 3.02 and 2 at 3.33 Å) and 6 Al at 3.48 Å", "Mg": "8 Au (2 at 2.71 and 6 at 2.75 Å) and 6 Al at 3.23 Å", "Au1": "3 Mg at 2.75 Å, 4 Al (3 at 2.76 and 1 at 2.91 Å), 6 Au (3 at 3.12 and 3 at 3.21 Å) and 1 Y at 3.33 Å", "Au2": "3 Al at 2.68 Å, 1 Mg at 2.71 Å, 3 Y at 3.02 Å and 3 Au at 3.12 Å", "Al": "7 Au (3 at 2.68, 3 at 2.76 and 1 at 2.91 Å), 3 Mg at 3.23 Å and 3 Y at 3.48 Å"}, "lowest_mixture_of_other_formulas": [{"formula": "Y2Au6Al3", "space_group": "R-3c", "share_of_atoms": 0.55, "formation_energy_eV_per_atom": -0.73, "structure_is_by_analogy": true}, {"formula": "MgAu", "space_group": "Pm-3m", "share_of_atoms": 0.25, "formation_energy_eV_per_atom": -0.61, "structure_is_from": "the Materials Project"}, {"formula": "YAu2Al2", "space_group": "P4/nmm", "share_of_atoms": 0.125, "formation_energy_eV_per_atom": -0.786, "structure_is_by_analogy": true}, {"formula": "AuAl2", "space_group": "Fm-3m", "share_of_atoms": 0.075, "formation_energy_eV_per_atom": -0.483, "structure_is_from": "the Materials Project"}], "energy_above_that_mixture_meV_per_atom": 52}, "structure": {"cell": {"a": 4.46, "c": 25.738}, "sites": [["Y", "3a", 0, 0, 0], ["Mg", "3b", 0, 0, 0.5], ["Au", "6c", 0, 0, 0.1294], ["Au", "6c", 0, 0, 0.3946], ["Al", "6c", 0, 0, 0.2426]], "relaxed_in": "r²SCAN", "before_relaxation": {"source": "a calculated one from the Alexandria database", "space_group": "R-3m", "cell": {"a": 4.505, "c": 25.804}, "sites": [["Y", "3a", 0, 0, 0], ["Mg", "3b", 0, 0, 0.5], ["Au", "6c", 0, 0, 0.1293], ["Au", "6c", 0, 0, 0.3932], ["Al", "6c", 0, 0, 0.2434]]}}, "notes_on_the_results": {"notes": ["No lower state came from starting with parallel spins."]}, "run_times": {"relaxation_and_ground_state": ["The learned potential PET-MAD, first guess at the structure, which DFT may not use (8 atoms): 13 s on 4 vCPUs (AMD EPYC).", "Our DFT code, r²SCAN single point, 5 runs (8 atoms): from 7 s (64 k-points, spin-polarised) to 13 s (722 k-points) on 4 vCPUs (AMD EPYC), summing to 48 s.", "Our DFT code, r²SCAN relaxation, 2 runs (8 atoms): 10 s (338 k-points, 6 steps) and 11 s (722 k-points, 5 steps) on 16 vCPUs (AMD EPYC).", "Our DFT code, r²SCAN single point with band energies (8 atoms, 392 k-points, bands at 156 k-points): 9 s on 16 vCPUs (AMD EPYC).", "Our DFT code, r²SCAN single point with density of states (8 atoms, 196 k-points, 1,568-point k-mesh for the density of states): 16 s on 4 vCPUs (AMD EPYC).", "Our DFT code, r²SCAN+SOC single point with density of states (8 atoms, 196 k-points, 1,568-point k-mesh for the density of states): 17 s on 16 vCPUs (AMD EPYC).", "Together these used 18 vCPU-minutes."]}}